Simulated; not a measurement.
{"formula": "Ba2Au4In3Ge", "space_group": "P-4m2", "property": "optical response and colour of a metal", "method": {"name": "r²SCAN", "program": "dft", "known_error": "In our tests on 21 metals, its reflectance near 633 nm missed the measured one by 4 percentage points in the median, but by 19 to 28 in copper, TiN and AuAl₂, and in an earlier test by 38 in VN."}, "notes": ["The spectrum is that of independent particles, without local fields or spin–orbit coupling. The free electrons' damping isn't calculated, but taken as 0.1 eV. The transitions between bands are smeared by 0.1 eV, and their lifetimes, which would smooth peaks and dips, are left out.", "A reflectance is a flat surface's at normal incidence, and the colour is that of its mirror reflection in daylight. They and ε are means over polarisations. The film is free-standing and has that mean ε, and the sunlight is AM1.5G. The sphere is far smaller than the wavelength, and a value for a range is a mean over photon energy.", "r²SCAN puts the filled d bands of Au too high, so any transitions from them begin too low, in a true metal by some tenths of an eV.", "The lowest plasmon is taken as the first energy at which ε₁ rises through zero with an ε₂ under 2, or under 5 if that zero is sharp. The strongest peak of energy loss can lie far higher. Over 8 eV ε₁ often grazes zero, so the plasmon can be many eV wide, and another zero could have counted. Its energy hasn't been tested against measurement."], "structure": {"cell": {"a": 4.87, "c": 10.801}, "sites": [["Ba", "2g", 0, 0.5, 0.2525], ["Au", "1a", 0, 0, 0], ["Au", "1b", 0.5, 0.5, 0], ["Au", "2g", 0, 0.5, 0.6204], ["In", "1c", 0.5, 0.5, 0.5], ["In", "2g", 0, 0.5, 0.8769], ["Ge", "1d", 0, 0, 0.5]], "relaxed_in": "r²SCAN", "starting_structure": "a calculated one from the Alexandria database"}, "values": {"unscreened_plasma_energy_of_free_electrons_eV": 4.05, "least_unscreened_plasma_energy_over_polarisations_eV": 2.4, "polarisation_of_plasmon_and_onset": "across c", "lowest_plasmon_eV": 10.12, "interband_onset_eV": null, "reflectance_percent": {"450 nm": 58, "550 nm": 64, "633 nm": 68, "650 nm": 68}, "permittivity_at_633_nm": {"ε1": -12, "ε2": 16}, "interband_ε2": {"0.5 eV": 79, "0.75 eV": 55, "1 eV": 37, "1.25 eV": 32, "1.5 eV": 25, "2 eV": 15, "3 eV": 5.9, "5 eV": 6.3}, "plasmonic_quality_−ε1/ε2_at_633_nm": 0.76, "colour_CIELAB": {"L*": 84, "a*": 0, "b*": 6, "C*": 6}, "sunlight_absorbed_by_an_opaque_piece_percent": 34, "daylight_through_a_10_nm_film_percent": 31, "width_of_hyperbolic_range_eV": 0.0, "absorption_of_a_small_sphere_in_water_um2_per_um3": {"400 to 700 nm": 26, "700 to 1350 nm": 4.6}, "mean_interband_ε2_from_800_to_2500_nm": 42}, "ground_state": {"method": "r²SCAN", "program": "dft", "energy_above_hull_meV_per_atom": 43, "magnetic_order": "none"}, "notes_on_the_results": {"notes": ["The free electrons' plasma energy is 4.05 eV (4.7 across c and 2.4 along c). The plasmon is given for light polarised across c, where the crystal conducts best. That polarisation's ε₁ first rises through zero at 4.33 eV, but with an ε₂ of 4.9 that is too damped to count as a plasmon. With such a loss a zero counts only if its width is under a fifth of its energy, and this one's width is 4.31 eV. The lowest zero that is sharp, or has little loss, is the plasmon at 10.12 eV.", "Up to 8 eV, the mean ε₂ of the transitions between bands has a local peak of 6.5 at 4.8 eV. For light polarised across c, the ε₂ of the transitions between bands is already over 1 at 0.3 eV, the lowest energy that is looked at, so no onset is given. A clear window, in which it stays under 1 just above the plasmon, is looked for only where the plasmon lies under 5 eV.", "At 633 nm, depending on the polarisation, it reflects 71% across c and 62% along c, a contrast of 9 points.", "The absorption of a small sphere of it in water has no strong, clear peak between 0.5 and 5 eV, but rises to 71 μm² per μm³ by 5 eV. The sphere's plasmon needs ε₁ near −3.5 and a small ε₂.", "From 3.10 eV to 4.33 eV, ε₁ is negative for one polarisation and positive for another, and that is the widest of several such stretches. But to count as hyperbolic it has to be larger in size than ε₂ in both, and no such range is 0.05 eV wide. Within that stretch it comes nearest at 3.94 eV, where ε is −1.2 + 4.5i across c and 1.8 + 6.6i along c."]}, "run_times": {"this_property": ["r²SCAN single point with independent-particle optics (10 atoms, 256 k-points, 128-point k-mesh for the optics, 159 bands, k·p interpolation between the k-points): 1.9 min on 4 vCPUs (AMD EPYC)."]}}